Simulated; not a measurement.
{"formula": "Bi7Ta3O18", "space_group": "P1", "property": "vacancy", "of": {"defect": "Ta vacancy", "charge": 0}, "method": {"name": "r²SCAN supercell, relaxed in a fixed cell", "program": "dft", "known_error": "In 25 pure metals the vacancy's energy was 0.3 eV from the measured one on average and up to 1.1 eV off, and five vacancies other than O's in compounds with a gap were 0.2 to 1.1 eV too low; no alloy or metallic compound was checked, and of magnetic compounds only two oxides, whose O vacancies were 0.3 and 0.9 eV too high."}, "notes": ["Only the neutral defect was calculated, though in a crystal with a gap a charged one may cost less.", "An element's sites are numbered in the order in which the structure lists them.", "The values leave out spin–orbit coupling.", "The remaining notes are on the crystal's structure and ground state.", "With spin–orbit coupling a gap in r²SCAN is usually too narrow, so it needn't be nearer the real one than the gap without."], "caution": "The crystal's structure or ground state is in some doubt; see the notes after the results.", "values": {"formation_energy_with_its_atom_put_in_its_element_eV": null, "element_as": null, "change_of_net_moment_muB": null}, "structure": {"cell": {"a": 6.655, "b": 7.613, "c": 16.687, "alpha": 103.15, "beta": 94.23, "gamma": 90.06}, "sites": [["Bi", "1a", 0, 0, 0], ["Bi", "1a", 0.0025, 0.4811, 0.9764], ["Bi", "1a", 0.132, 0.0336, 0.5845], ["Bi", "1a", 0.1297, 0.5413, 0.6197], ["Bi", "1a", 0.2998, 0.9045, 0.7992], ["Bi", "1a", 0.3573, 0.3889, 0.7959], ["Bi", "1a", 0.4681, 0.7556, 0.016], ["Bi", "1a", 0.4751, 0.2534, 0.0173], ["Bi", "1a", 0.6162, 0.8046, 0.616], ["Bi", "1a", 0.6292, 0.2927, 0.5884], ["Bi", "1a", 0.669, 0.0984, 0.2009], ["Bi", "1a", 0.7206, 0.5939, 0.1897], ["Bi", "1a", 0.9013, 0.7033, 0.4116], ["Bi", "1a", 0.9587, 0.2159, 0.4048], ["Ta", "1a", 0.1915, 0.8427, 0.188], ["Ta", "1a", 0.1952, 0.341, 0.1902], ["Ta", "1a", 0.418, 0.4611, 0.4167], ["Ta", "1a", 0.4237, 0.9566, 0.4119], ["Ta", "1a", 0.828, 0.6462, 0.7936], ["Ta", "1a", 0.8334, 0.1417, 0.7908], ["O", "1a", 0.1228, 0.579, 0.7598], ["O", "1a", 0.1276, 0.1781, 0.7781], ["O", "1a", 0.1179, 0.505, 0.434], ["O", "1a", 0.1239, 0.9272, 0.4443], ["O", "1a", 0.1348, 0.5978, 0.2007], ["O", "1a", 0.1625, 0.3143, 0.0606], ["O", "1a", 0.1655, 0.739, 0.0616], ["O", "1a", 0.2421, 0.0777, 0.1605], ["O", "1a", 0.2882, 0.8222, 0.6656], ["O", "1a", 0.303, 0.9275, 0.2993], ["O", "1a", 0.3086, 0.9812, 0.9652], ["O", "1a", 0.3179, 0.3677, 0.2978], ["O", "1a", 0.316, 0.4717, 0.9347], ["O", "1a", 0.333, 0.3243, 0.6473], ["O", "1a", 0.3575, 0.2192, 0.4375], ["O", "1a", 0.4568, 0.9779, 0.5372], ["O", "1a", 0.4601, 0.563, 0.5369], ["O", "1a", 0.4711, 0.6983, 0.3952], ["O", "1a", 0.4912, 0.3664, 0.156], ["O", "1a", 0.4913, 0.7872, 0.1577], ["O", "1a", 0.5472, 0.1005, 0.8026], ["O", "1a", 0.553, 0.7032, 0.8035], ["O", "1a", 0.6449, 0.0378, 0.0725], ["O", "1a", 0.6947, 0.0068, 0.4012], ["O", "1a", 0.6992, 0.4034, 0.4058], ["O", "1a", 0.7378, 0.5294, 0.0644], ["O", "1a", 0.7766, 0.5397, 0.6687], ["O", "1a", 0.7744, 0.1382, 0.6723], ["O", "1a", 0.798, 0.41, 0.8208], ["O", "1a", 0.8812, 0.7813, 0.5385], ["O", "1a", 0.8872, 0.8817, 0.764], ["O", "1a", 0.9038, 0.1604, 0.912], ["O", "1a", 0.9113, 0.8939, 0.197], ["O", "1a", 0.9153, 0.2987, 0.2016], ["O", "1a", 0.9311, 0.7474, 0.9066], ["O", "1a", 0.9693, 0.2572, 0.533]], "relaxed_in": "r²SCAN", "starting_structure": "a measured one from the Crystallography Open Database"}, "ground_state": {"method": "r²SCAN", "program": "dft", "energy_above_hull_meV_per_atom": 3, "magnetic_order": "none"}, "notes_on_the_results": {"notes": ["Its energy isn't settled. Of the 70 atoms over 5.2 Å away, it moves 4 by more than the 0.5 Å that is allowed. The largest such move is O's 0.94 Å, so the supercell may be too small for it, or the crystal unstable. In a supercell of 112 atoms that repeats every 10.1 Å, the calculation gave 14.06 eV for the vacancy on Ta5, against bcc Ta (space group Im-3m). The cell's net moment changed by 1.00 μB. A lone vacancy's energy in this crystal may be very different, so nothing here counts as a value. A learned potential (PET-OMat) gave DFT its first guess. 30 further starting structures for DFT, on three of the sites, had a new bond or two between the vacancy's anions, or one anion moved into the empty site. Those gave no clearly lower form.", "The remaining notes are on the crystal's structure and ground state.", "The ground state's band edges weren't searched for again with spin–orbit coupling, so its gap with that may be too wide.", "Without spin–orbit coupling, a wide gap in r²SCAN of an oxide of Bi is typically within about 10% of the measured edge of absorption."]}, "run_times": {"this_property": ["The learned potential PET-OMat, relaxations of a supercell with a vacancy (111 atoms, 6 defect positions): 14 min on 16 vCPUs (AMD EPYC).", "r²SCAN relaxation in a fixed cell, 93 runs (4 k-points): from 55 s (111 atoms, 12 steps) to 13 min (111 atoms, spin-polarised, 36 steps) on 16 vCPUs, summing to 6.2 h.", "r²SCAN single point, 103 runs: from 16 s (56 atoms, 8 k-points) to 4.5 min (111 atoms, 4 k-points, spin-polarised) on 16 vCPUs, summing to 2.7 h.", "Together these used 145 vCPU-hours.", "Its runs, timed or not, include those on the perfect crystal, but not any shared ones behind its element's energy."]}}